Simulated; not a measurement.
{"formula": "Li2NbI6", "space_group": "R-3", "property": "magnetic ground state among collinear orders", "method": {"name": "r²SCAN+rVV10", "program": "dft", "known_error": "On insulators without a U in our tests, it told rightly whether a magnet has a net moment or is an antiferromagnet in 124 of 135, missed measured ordered moments by 0.4 μB on average, and gave an order to 9 of 22 that really have none. Its competing phases and elements may have used any of our builds. Put on one zero, their energies agreed within 0.13 meV per atom in nine of ten, but about one magnetic run in fifty ended in another state."}, "notes": ["The moments are spins alone, and a site's is that within a sphere whose radius is about 0.4 of its atom's shortest bond. That holds only a third to three quarters of a 4d or 5d ion's spin.", "The values with spin–orbit coupling rest on a further run, with no atom moved and the spins started along c. All the others leave it out.", "Without a U, the gap in r²SCAN+rVV10 of a compound with moments on an open d shell can be several times too narrow."], "caution": "Some of these results are doubtful; see the notes after them.", "structure": {"cell": {"a": 7.153, "c": 20.071}, "sites": [["Li", "6c", 0, 0, 0.3324], ["Nb", "3a", 0, 0, 0], ["I", "18f", 0.0022, 0.3204, 0.082]], "relaxed_in": "r²SCAN+rVV10", "starting_structure": "a calculated one, made by putting other elements into a structure from the Materials Project or the Crystallography Open Database and relaxing it with the learned potential PET-OMat"}, "values": {"magnetic_order": "ferromagnetic", "kind_of_order_is_decided_in_this_method": true, "net_moment_μB_per_formula_unit": 1.0, "magnetisation_T": 0.039, "site_moments_μB": {"Nb": 0.8}, "with_spin_orbit": {"sizes_of_spin_moments_μB": {"Nb": 0.81}, "net_spin_moment_μB_per_formula_unit": 1.01}, "without_it_on_the_same_k_points": {"sizes_of_spin_moments_μB": {"Nb": 0.8}, "net_spin_moment_μB_per_formula_unit": 1.0}, "list_of_orders_from_another_structure_or_filling": [{"order": "parallel spins", "energy_meV_per_magnetic_atom": 0}, {"order": "spins opposed in none of the Nb–Nb pairs at 7.14 Å, none at 7.16 Å and all at 7.84 Å", "energy_meV_per_magnetic_atom": 2.4}, {"order": "spins opposed in all of the Nb–Nb pairs at 7.14 Å, half at 7.16 Å and none at 7.84 Å", "energy_meV_per_magnetic_atom": 3.8}, {"order": "spins opposed in none of the Nb–Nb pairs at 7.14 Å, all at 7.16 Å and all at 7.84 Å", "energy_meV_per_magnetic_atom": 7.2}]}, "ground_state": {"method": "r²SCAN+rVV10", "program": "dft", "energy_above_hull_meV_per_atom": 11}, "notes_on_the_results": {"notes": ["By their coarse meshes of k-points, the list's energies can be several meV off.", "The runs in the list of orders had another structure, spin state or filling of the orbitals than the ground state, so their energies don't measure the coupling of its spins.", "This is the lowest state found from 12 collinear starts. The list's distances and energies, per Nb, are from rougher runs with fewer k-points, on one structure close to the final one. With the two compared states relaxed and with the full k-points, the best other state (spins opposed in all of the pairs at 7.14 Å, half at 7.16 Å and none at 7.84 Å) lies 1.3 meV per Nb higher.", "Parallel spins gain 56 meV per Nb on leaving the crystal's symmetry, under which the electrons share a degenerate level's orbitals equally. That comes from filling some of those orbitals rather than others, together with the distortion, and mostly from the filling if the atoms hardly move.", "A distortion to a lower symmetry strains the crystal by up to 0.5% and shifts atoms by up to 0.03 Å, which is averaged out in the structure that is given."]}}